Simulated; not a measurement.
{"formula": "KLiPuBr5", "space_group": "C2/c", "property": "effective masses", "method": {"name": "r²SCAN+rVV10 without spin–orbit coupling or phonons, as the bare bands' conductivity masses, averaged over each edge's carriers at 300 K", "program": "The DFT code and BoltzTraP2 26.3.1"}, "notes": ["A carrier's mass is the harmonic mean over directions.", "The distance to the next band is the least at one k-point, among the states within 0.1 eV of the edge.", "A density-of-states mass is that of one band with both spins which would hold as many carriers.", "The moments are held in their order, which a real crystal may have lost at 300 K. Another order, even of nearly the same energy, can halve or double a heavy mass.", "Values are capped at 50 mₑ. A heavier mass is only rough, and the interpolation's noise can make it far too light.", "In reality an actinide's 5f bands are much changed by spin–orbit coupling and by correlation, which are left out, so the figures for any edge that is made of them are only a rough guide.", "Coordinates of k are in the reciprocal axes of the conventional cell.", "The remaining notes are on the crystal's structure and ground state.", "A partly filled 5f shell has several states in r²SCAN, and a calculation can end in one that is up to 0.1 eV per atom above the lowest, with another gap and another ranking of the magnetic orders.", "r²SCAN puts the filled 5f levels of plutonium too high and the empty ones too low, so the real gap may be much wider than r²SCAN's, as it was by 1.5 to 2 eV in our tests of three dioxides.", "With spin–orbit coupling a gap in r²SCAN+rVV10 is usually too narrow, so it needn't be nearer the real one than the gap without.", "r²SCAN+rVV10 can choose the wrong magnetic order, or give one to a crystal that really has none."], "caution": "Some of these results are doubtful; see the notes after them.", "values": {"electron_mass_mₑ": 21, "electron_masses_by_direction_mₑ": {"along c": 8.0, "along b": "over 50", "normal to the bc plane": "over 50"}, "electron_density_of_states_mass_mₑ": 12, "effective_density_of_conduction_states_at_300_K_per_cm3": 1e+21, "conduction_bottom_at": "zone-boundary point k = (0, 1, 0)", "distance_to_the_next_conduction_band_of_its_spin_eV": 0.0, "distance_to_the_conduction_bottom_of_the_other_spin_eV": 1.65, "hole_mass_mₑ": "over 50", "hole_masses_by_direction_mₑ": {"along c": "over 50", "along b": "over 50", "normal to the bc plane": "over 50"}, "hole_density_of_states_mass_mₑ": 23, "effective_density_of_valence_states_at_300_K_per_cm3": 2.9e+21, "valence_top_at": "zone-boundary point k = (0, 1, 0)", "distance_to_the_next_valence_band_of_its_spin_eV": 0.0, "distance_to_the_valence_top_of_the_other_spin_eV": 1.74}, "structure": {"cell": {"a": 9.038, "b": 12.521, "c": 10.267, "beta": 111.47}, "sites": [["K", "4e", 0, 0.3668, 0.25], ["Li", "4e", 0, 0.6879, 0.25], ["Pu", "4a", 0, 0, 0], ["Br", "4e", 0, 0.1045, 0.25], ["Br", "8f", 0.1308, 0.1996, 0.624], ["Br", "8f", 0.1817, 0.4289, 0.9489]], "relaxed_in": "r²SCAN+rVV10", "starting_structure": "a calculated one from the Alexandria database"}, "ground_state": {"method": "r²SCAN+rVV10", "program": "dft", "energy_above_hull_meV_per_atom": 59, "magnetic_order": "ferromagnetic", "kind_of_order_is_decided_in_this_method": false}, "notes_on_the_results": {"notes": ["Electrons, whose edge lies at the zone-boundary point k = (0, 1, 0): 8.04 mₑ along c, 94 along b and 150 normal to the bc plane, with a harmonic mean of 21.2. Their density-of-states mass, that of one band with both spins which would hold as many carriers as all their valleys do, is 11.8 mₑ. At the edge's own wavevector, the next band of its spin lies 0.04 eV higher. Among the states within 0.1 eV of the edge, that vertical distance falls to zero. The other spin's edge lies about 1.65 eV higher.", "Holes, whose edge lies at the zone-boundary point k = (0, 1, 0): 560 mₑ along c, 8200 along b and 14000 normal to the bc plane, with a harmonic mean of 1500. Their density-of-states mass, that of one band with both spins which would hold as many carriers as all their valleys do, is 23.5 mₑ. At the edge's own wavevector, the next band of its spin lies 0.01 eV lower. Among the states within 0.1 eV of the edge, that vertical distance falls to zero. The other spin's edge lies about 1.74 eV lower.", "HSE06 puts the valence top at Γ, so the holes' masses may differ from these.", "The gap of these bands, 1.03 eV, is well under HSE06's, 3.32, so their edges may be other states than the real ones, or have other shapes.", "The remaining notes are on the crystal's structure and ground state.", "The ground state's moments on plutonium are the spins alone, without the orbital moments that spin–orbit coupling brings. The real moments on plutonium, and their order, may be quite different, or they may vanish.", "The magnetic order is undecided, since the lowest states are too close to rank with confidence."], "on_the_method": {"known_error": "We have no test on magnets or on bands as narrow as its electrons' and holes', whose masses depend strongly on the functional, and whose real carriers often hop as small polarons."}}, "run_times": {"this_property": ["r²SCAN+rVV10 single point with band energies, 5 runs (16 atoms, 96 k-points, spin-polarised): from 2.2 min (bands at 28 k-points) to 7.6 min (bands at 320 k-points) on 16 vCPUs (Intel Xeon), summing to 21 min.", "BoltzTraP2, band interpolation and Boltzmann transport (16 atoms, 10 bands, 138 irreducible k-points): 4 s on 4 vCPUs (AMD EPYC).", "Together these used 5.5 vCPU-hours."]}}